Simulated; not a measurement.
{"formula": "ZrNiAs2", "space_group": "P4/nmm", "property": "optical response and colour of a metal", "method": {"name": "r²SCAN", "program": "dft", "known_error": "In our tests on 21 metals, its reflectance near 633 nm missed the measured one by 4 percentage points in the median, but by 19 to 28 in copper, TiN and AuAl₂, and in an earlier test by 38 in VN."}, "notes": ["The spectrum is that of independent particles, without local fields or spin–orbit coupling. The free electrons' damping isn't calculated, but taken as 0.1 eV. The transitions between bands are smeared by 0.1 eV, and their lifetimes, which would smooth peaks and dips, are left out.", "A reflectance is a flat surface's at normal incidence, and the colour is that of its mirror reflection in daylight. They and ε are means over polarisations. The film is free-standing and has that mean ε, and the sunlight is AM1.5G. The sphere is far smaller than the wavelength, and a value for a range is a mean over photon energy.", "The lowest plasmon is taken as the first energy at which ε₁ rises through zero with an ε₂ under 2, or under 5 if that zero is sharp. The strongest peak of energy loss can lie far higher. Over 8 eV ε₁ often grazes zero, so the plasmon can be many eV wide, and another zero could have counted. Its energy hasn't been tested against measurement."], "values": {"unscreened_plasma_energy_of_free_electrons_eV": 4.34, "least_unscreened_plasma_energy_over_polarisations_eV": 2.75, "polarisation_of_plasmon_and_onset": "across c", "lowest_plasmon_eV": 19.31, "interband_onset_eV": null, "reflectance_percent": {"450 nm": 58, "550 nm": 58, "633 nm": 59, "650 nm": 59}, "permittivity_at_633_nm": {"ε1": -2.9, "ε2": 24}, "interband_ε2": {"0.5 eV": 59, "0.75 eV": 61, "1 eV": 49, "1.25 eV": 37, "1.5 eV": 31, "2 eV": 24, "3 eV": 12, "5 eV": 9.3}, "plasmonic_quality_−ε1/ε2_at_633_nm": 0.12, "colour_CIELAB": {"L*": 81, "a*": 1, "b*": 1, "C*": 1}, "sunlight_absorbed_by_an_opaque_piece_percent": 38, "daylight_through_a_10_nm_film_percent": 20, "width_of_hyperbolic_range_eV": 0.0, "absorption_of_a_small_sphere_in_water_um2_per_um3": {"400 to 700 nm": 14, "700 to 1350 nm": 4.1}, "mean_interband_ε2_from_800_to_2500_nm": 47}, "structure": {"origin_choice": 2, "cell": {"a": 3.8, "c": 9.01}, "sites": [["Zr", "2c", 0.25, 0.25, 0.2621], ["Ni", "2a", 0.75, 0.25, 0], ["As", "2b", 0.75, 0.25, 0.5], ["As", "2c", 0.25, 0.25, 0.843]], "relaxed_in": "r²SCAN", "starting_structure": "a calculated one from the Alexandria database"}, "ground_state": {"method": "r²SCAN", "program": "dft", "energy_above_hull_meV_per_atom": 27, "magnetic_order": "none"}, "notes_on_the_results": {"notes": ["The free electrons' plasma energy is 4.34 eV (5.0 across c and 2.7 along c). The plasmon is given for light polarised across c, where the crystal conducts best. That polarisation's ε₁ first rises through zero at 4.14 eV, but with an ε₂ of 9.0 that is too damped to count as a plasmon. The lowest zero that is sharp, or has little loss, is the plasmon at 19.31 eV.", "For light polarised across c, the ε₂ of the transitions between bands is already over 1 at 0.3 eV, the lowest energy that is looked at, so no onset is given. A clear window, in which it stays under 1 just above the plasmon, is looked for only where the plasmon lies under 5 eV.", "At 633 nm, by axis, ε is −4.8 + 26i across c and 0.84 + 21i along c. Depending on the polarisation, it reflects 61% across c and 54% along c, a contrast of 8 points by the unrounded values.", "The absorption of a small sphere of it in water has no strong, clear peak between 0.5 and 5 eV, but rises to 54 μm² per μm³ by 5 eV. The sphere's plasmon needs ε₁ near −3.5 and a small ε₂.", "From 0.37 eV to 2.27 eV, ε₁ is negative for one polarisation and positive for another, and that is the widest of several such stretches. But to count as hyperbolic it has to be larger in size than ε₂ in both, and no such range is 0.05 eV wide. Within that stretch it comes nearest at 0.53 eV, where ε is −39 + 81i across c and 23 + 51i along c."]}, "run_times": {"this_property": ["r²SCAN single point with independent-particle optics (8 atoms, 432 k-points, 122 bands, k·p interpolation between the k-points): 99 s on 4 vCPUs (AMD EPYC)."]}}